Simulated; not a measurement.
{"formula": "Ce3CdAlS7", "space_group": "P6_3", "property": "relaxed structure and formation energy", "method": {"name": "r²SCAN", "program": "dft", "known_error": "On compounds other than oxides and halides in our tests, it missed measured formation enthalpies by 0.06 eV per atom and volumes by 1.6% on average."}, "notes": ["A learned potential took the relaxation's first steps, and DFT finished it. No distortion of lower symmetry was looked for, except any that an order of spins or orbitals brings, so the crystal may be unstable against one.", "The hull is built from a list of measured and predicted phases of these elements, in the same method. Most of those were relaxed by a learned potential and then loosely by DFT, which in a few left the potential's cell as it was.", "A label such as S1 counts that element's sites, in the structure's order.", "Our list of phases has no other structure of this formula, so none was compared.", "r²SCAN leaves the 4f electron of trivalent Ce at the Fermi level, which can make an insulator a metal. A partly filled 4f shell has several states in r²SCAN, and a calculation can end in one that is up to 0.1 eV per atom above the lowest.", "r²SCAN can choose the wrong magnetic order, or give one to a crystal that really has none.", "The moment on Ce is the spin alone, without the orbital moment, which opposes the spin and is usually larger."], "caution": "Some of these results are doubtful; see the notes after them.", "structure": {"cell": {"a": 10.148, "c": 6.204}, "sites": [["Ce", "6c", 0.142, 0.3783, 0], ["Cd", "2a", 0, 0, 0.2911], ["Al", "2b", "1/3", "2/3", 0.421], ["S", "2b", "1/3", "2/3", 0.782], ["S", "6c", 0.0985, 0.2502, 0.556], ["S", "6c", 0.1018, 0.5809, 0.2712]], "relaxed_in": "r²SCAN", "before_relaxation": {"source": "a calculated one from the Materials Project", "space_group": "P6_3", "cell": {"a": 10.227, "c": 6.073}, "sites": [["Ce", "6c", 0.1319, 0.374, 0], ["Cd", "2a", 0, 0, 0.2604], ["Al", "2b", "1/3", "2/3", 0.4203], ["S", "2b", "1/3", "2/3", 0.7897], ["S", "6c", 0.0892, 0.2525, 0.5208], ["S", "6c", 0.103, 0.5868, 0.2667]]}}, "values": {"formation_energy_eV_per_atom": -1.909, "energy_above_hull_meV_per_atom": 20, "cohesive_energy_eV_per_atom": 5.01, "band_gap_eV": 0.86, "gap_is_direct": false, "least_direct_gap_eV": 0.89, "density_g_per_cm3": 4.71, "volume_Å3_per_atom": 23.05, "magnetic_order": "ferromagnetic", "kind_of_order_is_decided_in_this_method": false, "net_moment_μB_per_formula_unit": 3.0, "dimensions_of_bonding": 3, "is_polar": true, "nearest_neighbours_Å": {"Al–S": 2.24, "Cd–S": 2.65, "Ce–S": 2.84}, "neighbours": {"Ce": "8 S (7 at 2.84 to 3.05 and 1 at 3.63 Å) and 1 Cd at 3.60 Å [1 more S at 4.28 Å]", "Cd": "6 S (3 at 2.65 and 3 at 2.76 Å) and 2 Cd at 3.10 Å [CdS₆ octahedron]", "Al": "4 S (1 at 2.24 and 3 at 2.26 Å) [AlS₄ tetrahedron, angles 104 to 114°]", "S1": "1 Al at 2.24 Å and 3 Ce at 2.91 Å", "S2": "2 Cd at 2.65 and 2.76 Å and 4 Ce (3 at 2.93 to 3.02 and 1 at 3.63 Å)", "S3": "1 Al at 2.26 Å and 3 Ce (1 at 2.84, 1 at 2.96 and 1 at 3.05 Å)"}, "shortest_distances_of_other_pairs_Å": {"Ce–Al": 3.67}, "lowest_mixture_of_other_formulas": [{"formula": "Ce9Al5S21", "space_group": "R3", "share_of_atoms": 0.583, "formation_energy_eV_per_atom": -2.037, "structure_is_by_analogy": true}, {"formula": "Ce2S3", "space_group": "Pnma", "share_of_atoms": 0.25, "formation_energy_eV_per_atom": -2.422, "structure_is_from": "the Materials Project"}, {"formula": "CdS", "space_group": "P6_3mc", "share_of_atoms": 0.167, "formation_energy_eV_per_atom": -0.81, "structure_is_from": "the Materials Project"}], "energy_above_that_mixture_meV_per_atom": 20}, "notes_on_the_results": {"notes": ["Through its 8 S, Ce shares faces with 2 Ce and 2 Cd, edges with 4 Ce and 1 Al, and corners with 6 Ce, 2 Cd and 2 Al. Through its 6 S, Cd shares faces with 6 Ce and 2 Cd, and corners with 6 Ce. Through its 4 S, Al shares edges with 3 Ce, and corners with 6 Ce.", "The formation energy is relative to fcc Ce, hcp Cd, fcc Al and orthorhombic S₈.", "The relaxed crystal is itself among the listed phases, one from the Materials Project, and the Materials Project or the COD lists a sample in its space group.", "The magnetic order is undecided, since the runs disagree on how the lowest states rank.", "The band gap is indirect, from a point near k = (0, 0, 0.38) to K. Both edges of the gap belong to the majority spin. The least direct gap within one spin lies at a point near k = (0, 0, 0.15). Here k is in the reciprocal axes of the conventional cell.", "Beside the open 4f shell of trivalent Ce, the gap in r²SCAN usually opens at the 4f levels, and one of this size was typically a third of HSE06's in our tests."]}, "run_times": {"relaxation_and_ground_state": ["The learned potential PET-MAD, first guess at the structure, which DFT may not use (24 atoms): 13 s on 4 vCPUs (Intel Xeon).", "r²SCAN single point, 2 runs (24 atoms): 69 s (45 k-points, light settings) and 21 min (36 k-points, spin-polarised) on 4 vCPUs (AMD EPYC).", "r²SCAN single point, 21 runs (spin-polarised): from 91 s (24 atoms, 45 k-points, light settings) to 88 min (48 atoms, 40 k-points, light settings) on 16 vCPUs (AMD EPYC), summing to 7.9 h.", "r²SCAN single point, 3 runs (spin-polarised): from 80 min (48 atoms, 48 k-points) to 2.4 h (48 atoms, 45 k-points) on 32 vCPUs (AMD EPYC), summing to 5.0 h.", "r²SCAN relaxation, with its SCF unconverged (24 atoms, 45 k-points, spin-polarised): 2.5 min on 16 vCPUs (AMD EPYC).", "r²SCAN relaxation (24 atoms, 45 k-points, spin-polarised, 9 steps): 22 min on 16 vCPUs (AMD EPYC).", "r²SCAN single point, stopped by an error (24 atoms, 45 k-points, spin-polarised, light settings): 26 min on 16 vCPUs (AMD EPYC).", "r²SCAN single point, with its SCF unconverged, 2 runs (spin-polarised): 14 min (24 atoms, 96 k-points) and 30 min (48 atoms, 48 k-points) on 16 vCPUs (AMD EPYC).", "r²SCAN single point with band energies, 2 runs (24 atoms, 96 k-points, spin-polarised): 19 min (bands at 58 k-points) and 19 min (bands at 42 k-points) on 16 vCPUs (AMD EPYC).", "Together these used 325 vCPU-hours."]}}